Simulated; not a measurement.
{"formula": "Zr3NiO", "space_group": "Cmcm", "property": "plasma frequency and Fermi velocity", "method": {"name": "r²SCAN", "program": "The DFT code and BoltzTraP2 26.3.1", "known_error": "In our tests on 28 metals, its plasma frequencies missed the measured ones by 13% in the median and were mostly too high, most of all in the magnets Fe and FeSn, at 1.7 and 2.6 times the measured."}, "notes": ["BoltzTraP2 interpolated the bands from 238 irreducible k-points. The sums over the Fermi surface are at 300 K, without spin–orbit coupling. The plasma frequency is Drude's, unscreened. All electrons are taken to have one mean free path λ, which isn't calculated. Correlations that make electrons heavier are left out."], "values": {"plasma_frequency_eV": 3.29, "rms_fermi_velocity_1e5_m_per_s": 3.28, "resistivity_times_mean_free_path_1e-16_ohm_m2": 16.0, "lowest_plasma_frequency_eV": 2.81, "highest_plasma_frequency_eV": 3.9, "resistivity_times_mean_free_path_along_best_axis_1e-16_ohm_m2": 12.4, "resistivity_times_mean_free_path_along_worst_axis_1e-16_ohm_m2": 20.4}, "structure": {"cell": {"a": 3.334, "b": 10.944, "c": 8.79}, "sites": [["Zr", "4c", 0, 0.0658, 0.25], ["Zr", "8f", 0, 0.3649, 0.0595], ["Ni", "4c", 0, 0.7558, 0.25], ["O", "4a", 0, 0, 0]], "relaxed_in": "r²SCAN", "starting_structure": "a calculated one from the Materials Project"}, "ground_state": {"method": "r²SCAN", "program": "dft", "energy_above_hull_meV_per_atom": 0, "magnetic_order": "none"}, "notes_on_the_results": {"notes": ["The plasma frequency is 3.90 eV along a, 3.07 along c and 2.81 along b, with a root mean square of 3.29.", "The resistivity times λ is 12.4 × 10⁻¹⁶ Ω m² along a, 17.4 along c and 20.4 along b, with a harmonic mean of 16.0."]}, "run_times": {"this_property": ["r²SCAN single point with band energies, 3 runs (10 atoms, 288 k-points): from 6 s (bands at 96 k-points) to 14 s (bands at 238 k-points) on 16 vCPUs, summing to 30 s.", "BoltzTraP2, band interpolation and Boltzmann transport, 2 runs (10 atoms, 8 bands): 3 s (96 irreducible k-points) and 3 s (238 irreducible k-points) on 4 vCPUs (Intel Xeon).", "Together these used 8.4 vCPU-minutes."]}}